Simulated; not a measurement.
{"formula": "Fr2CeCuCl6", "space_group": "Fm-3m", "property": "refractive index and optical absorption", "method": {"name": "r²SCAN+U by independent particles, moved to HSE06's gap, without excitons, local fields, phonons or spin–orbit coupling", "program": "dft", "known_error": "We have no test on magnets, and in our tests on 54 other crystals with direct gaps over 1.2 eV, it missed the refractive index measured below the gap by 3% on average."}, "notes": ["Spin–orbit coupling, which is left out, splits a partly filled f shell, and may change the gap and this spectrum markedly.", "The onsets share the error of HSE06's gap. We have no test on such magnets, and in our tests on 44 magnetic insulators of 3d metals HSE06 missed the measured gap by 0.7 eV on average.", "The remaining notes are on the crystal's structure and ground state.", "Nearly all the compounds of Fr from which the hull is built are copies of like elements' compounds, so a missing competing phase is likelier than usual.", "r²SCAN binds monovalent Cu in halides too weakly against divalent Cu and the metal, by 0.3 to 0.5 eV for each Cu atom in our tests against measurement. So it makes the real CuCl, CuBr and CuI unstable, and halides with less Cu too stable.", "In our tests on UO₂, CeO₂ and CeF₃, the gap in r²SCAN+U was about 1 to 3 eV too narrow (against the measured gaps in Chen and Kaltsoyannis, J. Phys. Chem. C 126, 11426, 2022; Lukens et al., Chemical Science, 2023; and Itoh et al., Journal of Luminescence, 2009).", "r²SCAN+U can choose the wrong magnetic order, or give one to a crystal that really has none."], "caution": "Some of these results are doubtful; see the notes after them.", "values": {"refractive_index_at_long_wavelengths": 1.75, "electronic_permittivity": 3.06, "refractive_index_at_589_nm": 1.78, "abbe_number": 35, "onset_of_direct_absorption_at_1_per_μm_eV": 4.0, "onset_above_band_gap_eV": 0.07, "onset_of_direct_absorption_at_10_per_μm_eV": 4.08, "direct_absorption_at_589_nm_per_μm": 0, "efficiency_of_an_ideal_solar_cell_0.5_μm_thick_by_direct_absorption_percent": 0.0}, "structure": {"cell": {"a": 10.656}, "sites": [["Fr", "8c", 0.25, 0.25, 0.25], ["Ce", "4a", 0, 0, 0], ["Cu", "4b", 0.5, 0.5, 0.5], ["Cl", "24e", 0.2594, 0, 0]], "relaxed_in": "r²SCAN+U (U = 1 eV on Ce)", "starting_structure": "a guess, made by putting other elements into another crystal's structure, with its cell estimated from like compounds, by learned potentials and a fit to DFT's volumes"}, "ground_state": {"method": "r²SCAN+U", "program": "dft", "energy_above_hull_meV_per_atom": 33, "magnetic_order": "ferromagnetic", "kind_of_order_is_decided_in_this_method": false}, "notes_on_the_results": {"notes": ["Every transition is moved up by 2.38 eV, which makes the least direct gap 3.94 eV, as in HSE06. That is also its band gap, to within 0.02 eV.", "The transition across r²SCAN+U's least direct gap, at L, is forbidden or nearly so: its Kane energy 2|p|²/m is under 0.01 eV. No transition at that point up to 3.0 eV higher has a mean Kane energy of 1 eV.", "Up to 11 eV, the mean ε₂, smoothed by 0.1 eV, has 5 peaks, of which the lowest in energy and the most prominent are 1.3 at 4.2 eV, 1.3 at 6.0 eV, 2.1 at 7.7 eV and 4.3 at 8.8 eV.", "The shift exceeds the gap that it corrects, so the strength of the absorption near the edge is uncertain. Where that absorption is strong, the index is uncertain too, even at long wavelengths. In a magnet one shift for all transitions is crude, and those within an ion's own shell, which colour many such crystals, are missing. r²SCAN+U misplaces the f levels of Ce, so the transitions from or to them are unreliable.", "The remaining notes are on the crystal's structure and ground state.", "The magnetic order is undecided, since the lowest states are too close to rank with confidence."]}, "run_times": {"this_property": ["HSE06 single point with band energies (10 atoms, 3×3×3 k-mesh, bands at 3 k-points, spin-polarised): 2.3 min on 32 vCPUs (Intel Xeon).", "r²SCAN+U single point with independent-particle optics, 2 runs (10 atoms, 128 k-points, spin-polarised): 58 s (1 k-point for the optics, 32 empty bands) and 12 min (66 empty bands, k·p interpolation between the k-points) on 4 vCPUs (Intel Xeon).", "Together these used 2.0 vCPU-hours."]}}